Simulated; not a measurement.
{"formula": "C10H8N2S", "space_group": "P-1", "property": "electric field gradients and quadrupole couplings", "method": {"name": "r²SCAN+rVV10", "program": "dft", "known_error": "In our tests on 74 crystals, 83 quadrupole couplings of various elements lay typically 10% from the measured ones, and within 25% four times in five, though small ones can be far off."}, "notes": ["The gradients are for atoms at rest. Vzz is the tensor's principal value of largest size. A coupling is the size of eQVzz/h, for the isotope's tabulated quadrupole moment Q (Stone, IAEA, INDC(NDS)-0833, 2021). A site's number counts its element's sites in the structure's order.", "Our tests had no ²H, and no ¹⁴N in a molecule. Where water or a CH₃, NH₃ or NH₄ group turns, a measured coupling is an average, and can be far smaller.", "The remaining notes are on the crystal's structure and ground state.", "In a crystal of molecules, the gap in r²SCAN+rVV10 was typically 35 to 45% narrower than by G₀W₀ in our tests."], "caution": "Some of these results are doubtful; see the notes after them.", "values": {"sites": {"C1": {"Vzz_1e21_V_per_m2": 2.6, "asymmetry": 0.22}, "C2": {"Vzz_1e21_V_per_m2": 3.41, "asymmetry": 0.57}, "C3": {"Vzz_1e21_V_per_m2": 3.03, "asymmetry": 0.47}, "C4": {"Vzz_1e21_V_per_m2": 2.39, "asymmetry": 0.26}, "C5": {"Vzz_1e21_V_per_m2": 3.23, "asymmetry": 0.56}, "C6": {"Vzz_1e21_V_per_m2": -2.97, "asymmetry": 0.38}, "C7": {"Vzz_1e21_V_per_m2": 2.84, "asymmetry": 0.19}, "C8": {"Vzz_1e21_V_per_m2": -3.02, "asymmetry": 0.54}, "C9": {"Vzz_1e21_V_per_m2": 3.42, "asymmetry": 0.61}, "C10": {"Vzz_1e21_V_per_m2": 2.4, "asymmetry": 0.3}, "H1": {"Vzz_1e21_V_per_m2": 2.77, "asymmetry": 0.06, "isotope": "2H", "quadrupole_coupling_size_MHz": 0.191, "highest_NQR_line_MHz": 0.147}, "H2": {"Vzz_1e21_V_per_m2": 2.86, "asymmetry": 0.06, "isotope": "2H", "quadrupole_coupling_size_MHz": 0.197, "highest_NQR_line_MHz": 0.151}, "H3": {"Vzz_1e21_V_per_m2": 2.61, "asymmetry": 0.08, "isotope": "2H", "quadrupole_coupling_size_MHz": 0.181, "highest_NQR_line_MHz": 0.139}, "H4": {"Vzz_1e21_V_per_m2": 2.9, "asymmetry": 0.07, "isotope": "2H", "quadrupole_coupling_size_MHz": 0.2, "highest_NQR_line_MHz": 0.154}, "H5": {"Vzz_1e21_V_per_m2": 2.86, "asymmetry": 0.07, "isotope": "2H", "quadrupole_coupling_size_MHz": 0.198, "highest_NQR_line_MHz": 0.152}, "H6": {"Vzz_1e21_V_per_m2": 2.66, "asymmetry": 0.07, "isotope": "2H", "quadrupole_coupling_size_MHz": 0.184, "highest_NQR_line_MHz": 0.141}, "H7": {"Vzz_1e21_V_per_m2": 2.86, "asymmetry": 0.06, "isotope": "2H", "quadrupole_coupling_size_MHz": 0.198, "highest_NQR_line_MHz": 0.151}, "H8": {"Vzz_1e21_V_per_m2": 2.69, "asymmetry": 0.07, "isotope": "2H", "quadrupole_coupling_size_MHz": 0.186, "highest_NQR_line_MHz": 0.143}, "N1": {"Vzz_1e21_V_per_m2": -9.9, "asymmetry": 0.34, "Vzz_axis": "at 58° to its shortest bond (to C)", "isotope": "14N", "quadrupole_coupling_size_MHz": 4.89, "highest_NQR_line_MHz": 4.09}, "N2": {"Vzz_1e21_V_per_m2": -9.56, "asymmetry": 0.28, "Vzz_axis": "at 58° to its shortest bond (to C)", "isotope": "14N", "quadrupole_coupling_size_MHz": 4.73, "highest_NQR_line_MHz": 3.88}, "S": {"Vzz_1e21_V_per_m2": -22.7, "asymmetry": 0.82, "isotope": "33S", "quadrupole_coupling_size_MHz": 38.0, "highest_NQR_line_MHz": 21.0}}}, "structure": {"cell": {"a": 5.575, "b": 8.06, "c": 10.296, "alpha": 105.11, "beta": 105.92, "gamma": 97.87}, "sites": [["C", "2i", 0.0085, 0.4172, 0.2344], ["C", "2i", 0.0652, 0.7484, 0.5756], ["C", "2i", 0.1145, 0.9139, 0.1996], ["C", "2i", 0.1773, 0.8523, 0.0773], ["C", "2i", 0.2028, 0.4249, 0.3552], ["C", "2i", 0.2348, 0.6824, 0.7915], ["C", "2i", 0.2731, 0.765, 0.6937], ["C", "2i", 0.3862, 0.7734, 0.0852], ["C", "2i", 0.444, 0.8295, 0.3335], ["C", "2i", 0.4779, 0.2385, 0.7827], ["H", "2i", 0.0478, 0.0242, 0.8047], ["H", "2i", 0.0471, 0.4861, 0.1623], ["H", "2i", 0.0897, 0.8148, 0.4991], ["H", "2i", 0.0642, 0.8655, 0.9784], ["H", "2i", 0.3144, 0.2989, 0.7693], ["H", "2i", 0.3949, 0.5013, 0.3789], ["H", "2i", 0.4595, 0.842, 0.7091], ["H", "2i", 0.4505, 0.1781, 0.5634], ["N", "2i", 0.1694, 0.3436, 0.449], ["N", "2i", 0.2427, 0.9042, 0.3267], ["S", "2i", 0.4976, 0.699, 0.941]], "relaxed_in": "r²SCAN+rVV10", "starting_structure": "a measured one from the Crystallography Open Database"}, "ground_state": {"method": "r²SCAN+rVV10", "program": "dft", "energy_above_hull_meV_per_atom": 253, "magnetic_order": "none"}, "notes_on_the_results": {"notes": ["By Löwdin's projections, N1's p orbital along the axis of Vzz holds 1.62 electrons, and the two across it 1.14 each on average; N2's p orbital along the axis of Vzz holds 1.61 electrons, and the two across it 1.15 each on average. These counts move charge from anions to cations, so they compare only between sites with like neighbours, and to about 0.03 electron. In our tests such counts followed large changes of a gradient, but not always those of about 10%.", "Where the asymmetry is near 1, Vzz's sign and axis say little."]}, "run_times": {"this_property": ["r²SCAN+rVV10 single point with electric field gradients (42 atoms, 96 k-points): 18 s on 16 vCPUs (AMD EPYC).", "r²SCAN+rVV10 single point (42 atoms, 96 k-points): 28 s on 16 vCPUs (AMD EPYC).", "Together these used 12 vCPU-minutes."]}}